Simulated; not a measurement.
{"formula": "Co", "space_group": "P6_3/mmc", "property": "electric field gradients and quadrupole couplings", "method": {"name": "r²SCAN", "program": "dft", "known_error": "In our tests on 74 crystals, none a known magnet or with a U, 83 quadrupole couplings lay typically 10% from the measured ones, but small ones can be far off, and in four salts with nearly degenerate d orbitals Fe's Mössbauer splittings were mostly 1.6 to 3 times too large."}, "notes": ["The gradients are those of the magnetic state, whose order, uneven filling of the orbitals or slight distortion can give a site a gradient or an asymmetry that the structure's symmetry forbids.", "The remaining notes are on the crystal's structure and ground state.", "A real form can lie above another if it is made at high pressure or temperature. DFT can also misrank two forms, as r²SCAN puts rutile above anatase, and hcp Co above bcc.", "r²SCAN can give a metal moments that are too large, or that the real one lacks, and can choose the wrong order."], "caution": "Some of these results are doubtful; see the notes after them.", "structure": {"cell": {"a": 2.471, "c": 4.018}, "sites": [["Co", "2c", "1/3", "2/3", 0.25]], "relaxed_in": "r²SCAN", "starting_structure": "a measured one from the Crystallography Open Database"}, "values": {"sites": null}, "measured": ["The measured quadrupole coupling of its Co atoms is 2.9 MHz, for ⁵⁹Co, at 4.2 K, by nuclear magnetic resonance, on a polycrystal (quoted by Vianden, in a table of electric field gradients in metals)."], "ground_state": {"method": "r²SCAN", "program": "dft", "energy_above_hull_meV_per_atom": 34, "magnetic_order": "ferromagnetic"}, "notes_on_the_results": {"notes": ["The gradients are for atoms at rest. Vzz is the tensor's principal value of largest size, in 10²¹ V/m², and η its asymmetry. C_Q is the size of eQVzz/h, for ⁵⁹Co, which has spin 7/2 and Q = +420 mb (Stone, IAEA, INDC(NDS)-0833, 2021). None is given as a value, since a gradient at Co didn't settle.", "The gradient at Co didn't settle, since its Vzz of about −0.16 changes by 0.05 on a coarser mesh of k-points.", "The remaining notes are on the crystal's structure and ground state.", "The crystal lies 34 meV per atom above another structure of this formula, one from the Materials Project in space group Im-3m."]}, "run_times": {"this_property": ["r²SCAN single point with electric field gradients (2 atoms, 56,700 k-points, spin-polarised): 16 s on 16 vCPUs (AMD EPYC).", "r²SCAN single point with electric field gradients (2 atoms, 21,780 k-points, spin-polarised): 19 s on 4 vCPUs (AMD EPYC).", "Together these used 5.5 vCPU-minutes."]}}